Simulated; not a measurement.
{"series": "The ions of MoHX2, in the gas", "what_changes": "the ligand X", "about": "These values are gathered from the members' own records, and the series may have further members that aren't given here. A pair of members is compared in the methods that have both. The methods disagree on it if two put it in opposite orders, each by more than any stated margin, and it's otherwise too close to tell if one is within that margin. Signs are counted likewise. A percentage is null where the mean size is within the margin. Agreement between methods doesn't show that they're right.", "quantities": [{"quantity": "the vertical ionisation energy, in eV", "methods_and_checks": ["Single points in PySCF, in a triple-zeta basis with diffuse functions (quadruple zeta for CCSD(T)), on ωB97X-D3(BJ) structures, with a shared spin–orbit shift and, unless the value is vertical, zero-point energy. A member may never have been made. The check that follows covers only the members that are marked as within it. On 24 measured vertical ionisation energies of transition metals' compounds (d⁰ and d¹⁰ halides and oxides, metallocenes and two carbonyls), ωB97M-V is off by a mean of 0.22 eV (2.3%), which passes the limit of 5% that was set beforehand, as do its trends."], "members": [{"member": "MoCp2H (X = Cp)", "ωB97M-V": 6.17, "PBE0-D3(BJ)": 6.12, "r²SCAN-D4": 6.15, "B2GP-PLYP-D3(BJ)": 6.22}, {"member": "Mo(EtCp)2H (X = EtCp, ethylcyclopentadienyl)", "ωB97M-V": 5.98, "PBE0-D3(BJ)": 5.91, "r²SCAN-D4": 5.94, "B2GP-PLYP-D3(BJ)": 6.03}, {"member": "Mo(iPrCp)2H (X = iPrCp, isopropylcyclopentadienyl)", "ωB97M-V": 5.92, "PBE0-D3(BJ)": 5.85, "r²SCAN-D4": 5.88, "B2GP-PLYP-D3(BJ)": 5.97}, {"member": "MoHF2 (X = F)", "ωB97M-V": 9.39, "PBE0-D3(BJ)": 9.42, "r²SCAN-D4": 9.2, "B2GP-PLYP-D3(BJ)": 9.34, "CCSD(T)": 9.35}, {"member": "MoHCl2 (X = Cl)", "ωB97M-V": 9.07, "PBE0-D3(BJ)": 8.99, "r²SCAN-D4": 8.8, "B2GP-PLYP-D3(BJ)": 8.88, "CCSD(T)": 8.92}], "agreement": {"margin": 0.05, "all methods": {"on_each_member's_sign": {"agree": 5, "disagree": 0}, "on_each_pair's_order": {"agree": 10, "disagree": 0}}, "PBE0-D3(BJ) against ωB97M-V": {"on_each_member's_sign": {"agree": 5, "disagree": 0}, "on_each_pair's_order": {"agree": 10, "disagree": 0}, "mean_difference": -0.048, "mean_absolute_difference_as_percent_of_the_mean_size": 0.8, "mean_absolute_difference_in_changes_between_members_as_percent_of_their_mean_size": 2.4}, "r²SCAN-D4 against ωB97M-V": {"on_each_member's_sign": {"agree": 5, "disagree": 0}, "on_each_pair's_order": {"agree": 10, "disagree": 0}, "mean_difference": -0.112, "mean_absolute_difference_as_percent_of_the_mean_size": 1.5, "mean_absolute_difference_in_changes_between_members_as_percent_of_their_mean_size": 6.5}, "B2GP-PLYP-D3(BJ) against ωB97M-V": {"on_each_member's_sign": {"agree": 5, "disagree": 0}, "on_each_pair's_order": {"agree": 10, "disagree": 0}, "mean_difference": -0.018, "mean_absolute_difference_as_percent_of_the_mean_size": 1.1, "mean_absolute_difference_in_changes_between_members_as_percent_of_their_mean_size": 5.8}, "CCSD(T) against ωB97M-V": {"on_each_member's_sign": {"agree": 2, "disagree": 0}, "on_each_pair's_order": {"agree": 1, "disagree": 0}, "mean_difference": -0.095, "mean_absolute_difference_as_percent_of_the_mean_size": 1.0, "mean_absolute_difference_in_changes_between_members_as_percent_of_their_mean_size": 34.4}}}, {"quantity": "the adiabatic ionisation energy, in eV", "methods_and_checks": ["Single points in PySCF, in a triple-zeta basis with diffuse functions (quadruple zeta for CCSD(T)), on ωB97X-D3(BJ) structures, with a shared spin–orbit shift and, unless the value is vertical, zero-point energy. A member may never have been made. Each ion has the lowest form that any start reached. Other isomers weren't searched for, and may lie lower. The check that follows covers only the members that are marked as within it. On 23 measured adiabatic ionisation energies of transition metals' compounds (small oxides, carbonyls, Cp compounds and three monofluorides), ωB97M-V is off by a mean of 0.22 eV (2.9%), which passes the limit of 5% that was set beforehand, as do its trends."], "members": [{"member": "MoCp2H (X = Cp)", "ωB97M-V": 6.02, "PBE0-D3(BJ)": 5.99, "r²SCAN-D4": 6.0, "B2GP-PLYP-D3(BJ)": 6.08}, {"member": "Mo(EtCp)2H (X = EtCp, ethylcyclopentadienyl)", "note": "The methods disagree on the spin of Mo(EtCp)2H⁺: the singlet is lower in B2GP-PLYP-D3(BJ), by up to 0.21 eV. The relaxed Mo(EtCp)2H⁺ is taken as the triplet in every method.", "ωB97M-V": 5.81, "PBE0-D3(BJ)": 5.76, "r²SCAN-D4": 5.78, "B2GP-PLYP-D3(BJ)": 5.86}, {"member": "Mo(iPrCp)2H (X = iPrCp, isopropylcyclopentadienyl)", "note": "Mo(iPrCp)2H⁺ has 1 new Mo–H contact at a bonding distance (2.02 Å). So this value isn't comparable with an intact ion's. The triplet of Mo(iPrCp)2H⁺ lies too close to its singlet to be sure of its spin.", "ωB97M-V": 5.8, "PBE0-D3(BJ)": 5.76, "r²SCAN-D4": 5.77, "B2GP-PLYP-D3(BJ)": 5.61}, {"member": "MoHF2 (X = F)", "ωB97M-V": 9.03, "PBE0-D3(BJ)": 9.04, "r²SCAN-D4": 8.9, "B2GP-PLYP-D3(BJ)": 8.98, "CCSD(T)": 9.0}, {"member": "MoHCl2 (X = Cl)", "ωB97M-V": 8.84, "PBE0-D3(BJ)": 8.77, "r²SCAN-D4": 8.65, "B2GP-PLYP-D3(BJ)": 8.67, "CCSD(T)": 8.73}], "agreement": {"margin": 0.05, "all methods": {"on_each_member's_sign": {"agree": 5, "disagree": 0}, "on_each_pair's_order": {"agree": 9, "disagree": 0, "too_close_to_tell": 1}}, "PBE0-D3(BJ) against ωB97M-V": {"on_each_member's_sign": {"agree": 5, "disagree": 0}, "on_each_pair's_order": {"agree": 9, "disagree": 0, "too_close_to_tell": 1}, "mean_difference": -0.036, "mean_absolute_difference_as_percent_of_the_mean_size": 0.6, "mean_absolute_difference_in_changes_between_members_as_percent_of_their_mean_size": 1.9}, "r²SCAN-D4 against ωB97M-V": {"on_each_member's_sign": {"agree": 5, "disagree": 0}, "on_each_pair's_order": {"agree": 9, "disagree": 0, "too_close_to_tell": 1}, "mean_difference": -0.08, "mean_absolute_difference_as_percent_of_the_mean_size": 1.1, "mean_absolute_difference_in_changes_between_members_as_percent_of_their_mean_size": 4.6}, "B2GP-PLYP-D3(BJ) against ωB97M-V": {"on_each_member's_sign": {"agree": 5, "disagree": 0}, "on_each_pair's_order": {"agree": 9, "disagree": 0, "too_close_to_tell": 1}, "mean_difference": -0.06, "mean_absolute_difference_as_percent_of_the_mean_size": 1.5, "mean_absolute_difference_in_changes_between_members_as_percent_of_their_mean_size": 7.6}, "CCSD(T) against ωB97M-V": {"on_each_member's_sign": {"agree": 2, "disagree": 0}, "on_each_pair's_order": {"agree": 1, "disagree": 0}, "mean_difference": -0.07, "mean_absolute_difference_as_percent_of_the_mean_size": 0.8, "mean_absolute_difference_in_changes_between_members_as_percent_of_their_mean_size": 42.1}}}, {"quantity": "the adiabatic electron affinity, in eV", "methods_and_checks": ["Single points in PySCF, in a triple-zeta basis with diffuse functions (quadruple zeta for CCSD(T)), on ωB97X-D3(BJ) structures, with a shared spin–orbit shift and, unless the value is vertical, zero-point energy. A member may never have been made. Each ion has the lowest form that any start reached. Other isomers weren't searched for, and may lie lower. The check that follows covers only the members that are marked as within it. On 36 measured adiabatic electron affinities of transition metals' compounds (mostly oxides and carbonyls, with only two halides), ωB97M-V is off by a mean of 0.20 eV (9.8%), which passes the limit of 12% that was set beforehand, as do its trends."], "members": [{"member": "MoCp2H (X = Cp)", "ωB97M-V": 0.58, "PBE0-D3(BJ)": 0.57, "r²SCAN-D4": 0.61, "B2GP-PLYP-D3(BJ)": 0.81}, {"member": "Mo(EtCp)2H (X = EtCp, ethylcyclopentadienyl)", "ωB97M-V": 0.61, "PBE0-D3(BJ)": 0.6, "r²SCAN-D4": 0.66, "B2GP-PLYP-D3(BJ)": 0.85}, {"member": "Mo(iPrCp)2H (X = iPrCp, isopropylcyclopentadienyl)", "ωB97M-V": 0.69, "PBE0-D3(BJ)": 0.67, "r²SCAN-D4": 0.74, "B2GP-PLYP-D3(BJ)": 0.94}, {"member": "MoHF2 (X = F)", "ωB97M-V": 1.33, "PBE0-D3(BJ)": 1.33, "r²SCAN-D4": 1.3, "B2GP-PLYP-D3(BJ)": 1.33, "CCSD(T)": 1.4}, {"member": "MoHCl2 (X = Cl)", "ωB97M-V": 2.46, "PBE0-D3(BJ)": 2.4, "r²SCAN-D4": 2.33, "B2GP-PLYP-D3(BJ)": 2.39, "CCSD(T)": 2.49}], "agreement": {"margin": 0.05, "all methods": {"on_each_member's_sign": {"agree": 5, "disagree": 0}, "on_each_pair's_order": {"agree": 9, "disagree": 0, "too_close_to_tell": 1}}, "PBE0-D3(BJ) against ωB97M-V": {"on_each_member's_sign": {"agree": 5, "disagree": 0}, "on_each_pair's_order": {"agree": 9, "disagree": 0, "too_close_to_tell": 1}, "mean_difference": -0.02, "mean_absolute_difference_as_percent_of_the_mean_size": 1.8, "mean_absolute_difference_in_changes_between_members_as_percent_of_their_mean_size": 2.9}, "r²SCAN-D4 against ωB97M-V": {"on_each_member's_sign": {"agree": 5, "disagree": 0}, "on_each_pair's_order": {"agree": 9, "disagree": 0, "too_close_to_tell": 1}, "mean_difference": -0.006, "mean_absolute_difference_as_percent_of_the_mean_size": 5.1, "mean_absolute_difference_in_changes_between_members_as_percent_of_their_mean_size": 9.8}, "B2GP-PLYP-D3(BJ) against ωB97M-V": {"on_each_member's_sign": {"agree": 5, "disagree": 0}, "on_each_pair's_order": {"agree": 9, "disagree": 0, "too_close_to_tell": 1}, "mean_difference": 0.13, "mean_absolute_difference_as_percent_of_the_mean_size": 13.9, "mean_absolute_difference_in_changes_between_members_as_percent_of_their_mean_size": 19.6}, "CCSD(T) against ωB97M-V": {"on_each_member's_sign": {"agree": 2, "disagree": 0}, "on_each_pair's_order": {"agree": 1, "disagree": 0}, "mean_difference": 0.05, "mean_absolute_difference_as_percent_of_the_mean_size": 2.6, "mean_absolute_difference_in_changes_between_members_as_percent_of_their_mean_size": 3.5}}}, {"quantity": "the peak of the total cross section for ionisation by electrons, in Å²", "methods_and_checks": ["The binary-encounter-Bethe (BEB) model, on PySCF's Hartree–Fock orbitals with its threshold moved to DFT's ionisation energy, or on G₀W₀'s levels from ωB97X-D3(BJ). Both have core potentials beyond Ne. On 1 measured peak cross section of a transition metal's compound, BEB on Hartree–Fock's levels is off by 0.30 Å² (2.0%), but that is too few to judge."], "members": [{"member": "MoCp2H (X = Cp)", "BEB on Hartree–Fock's levels": 27.7, "BEB on G₀W₀'s levels": 32.4}, {"member": "Mo(EtCp)2H (X = EtCp, ethylcyclopentadienyl)", "BEB on Hartree–Fock's levels": 38.1, "BEB on G₀W₀'s levels": 44.6}, {"member": "Mo(iPrCp)2H (X = iPrCp, isopropylcyclopentadienyl)", "BEB on Hartree–Fock's levels": 43.1, "BEB on G₀W₀'s levels": 50.5}, {"member": "MoHF2 (X = F)", "BEB on Hartree–Fock's levels": 6.55, "BEB on G₀W₀'s levels": 7.86}, {"member": "MoHCl2 (X = Cl)", "BEB on Hartree–Fock's levels": 11.0, "BEB on G₀W₀'s levels": 12.7}], "agreement": {"BEB on G₀W₀'s levels against BEB on Hartree–Fock's levels": {"on_each_member's_sign": {"agree": 5, "disagree": 0}, "on_each_pair's_order": {"agree": 10, "disagree": 0}, "mean_difference": 4.32, "mean_absolute_difference_as_percent_of_the_mean_size": 17.1, "mean_absolute_difference_in_changes_between_members_as_percent_of_their_mean_size": 16.9}}}, {"quantity": "the mean static electronic polarisability, in Å³", "methods_and_checks": ["ωB97M-V without its VV10 term, in PySCF, with all electrons in x2c-TZVPPall and diffuse functions. The polarisability is the electronic part alone, from the dipole in small static fields. The check that follows covers only the members that are marked as within it. On 16 measured polarisabilities (of hydrides, halides, three metallocenes and OsO4), ωB97M-V is off by a mean of 0.31 Å³ (3.6%), which passes the limit of 6% that was set beforehand, as do its trends."], "members": [{"member": "MoCp2H (X = Cp)", "ωB97M-V": 20.8}, {"member": "Mo(EtCp)2H (X = EtCp, ethylcyclopentadienyl)", "ωB97M-V": 28.1}, {"member": "Mo(iPrCp)2H (X = iPrCp, isopropylcyclopentadienyl)", "ωB97M-V": 31.4}, {"member": "MoHF2 (X = F)", "ωB97M-V": 6.11}, {"member": "MoHCl2 (X = Cl)", "ωB97M-V": 10.8}]}]}